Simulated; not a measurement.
{"formula": "Ba2Sr3Zn4", "space_group": "P2_1/c", "property": "plasma frequency and Fermi velocity", "method": {"name": "r²SCAN", "program": "The DFT code and BoltzTraP2 26.3.1", "known_error": "In our tests on 28 metals, its plasma frequencies missed the measured ones by 13% in the median and were mostly too high, most of all in the magnets Fe and FeSn, at 1.7 and 2.6 times the measured."}, "notes": ["BoltzTraP2 interpolated the bands from 5000 irreducible k-points. The sums over the Fermi surface are at 300 K, without spin–orbit coupling. The plasma frequency is Drude's, unscreened. All electrons are taken to have one mean free path λ, which isn't calculated. Correlations that make electrons heavier are left out.", "These are the figures of the magnetic order that is given, and can change much with that order."], "caution": "The crystal's structure or ground state is in some doubt; see the notes after the results.", "structure": {"cell": {"a": 9.196, "b": 8.565, "c": 8.539, "beta": 102.88}, "sites": [["Ba", "4e", 0.299, 0.1793, 0.3881], ["Sr", "2a", 0, 0, 0], ["Sr", "4e", 0.2671, 0.6815, 0.2438], ["Zn", "4e", 0.005, 0.603, 0.8998], ["Zn", "4e", 0.4095, 0.5188, 0.5876]], "relaxed_in": "r²SCAN", "starting_structure": "a calculated one from the Alexandria database"}, "values": {"plasma_frequency_eV": 1.65, "rms_fermi_velocity_1e5_m_per_s": 2.14, "resistivity_times_mean_free_path_1e-16_ohm_m2": 42.4, "lowest_plasma_frequency_eV": 1.54, "highest_plasma_frequency_eV": 1.71, "resistivity_times_mean_free_path_along_best_axis_1e-16_ohm_m2": 38.6, "resistivity_times_mean_free_path_along_worst_axis_1e-16_ohm_m2": 47.2, "spin_polarisation_of_current_percent": -8}, "ground_state": {"method": "r²SCAN", "program": "dft", "energy_above_hull_meV_per_atom": null, "magnetic_order": "ferromagnetic", "kind_of_order_is_decided_in_this_method": false}, "notes_on_the_results": {"notes": ["The plasma frequency is 1.71 eV along b, 1.70 along [10−1] and 1.54 at 5° from [101], with a root mean square of 1.65.", "The resistivity times λ is 38.6 × 10⁻¹⁶ Ω m² along b, 42.3 at 17° from a and 47.2 at 17° from the normal to the ab plane, with a harmonic mean of 42.4.", "The mean plasma frequency is 1.12 eV for the majority spin and 1.21 eV for the minority spin, which add in squares. In these sums the two spins have 0.40 and 0.43 states per eV and atom, with root-mean-square velocities of 2.08 and 2.19 × 10⁵ m/s. With one relaxation time, the current's spin polarisation is 8%, in favour of the minority spin.", "The remaining notes are on the crystal's structure and ground state.", "The magnetic order is undecided, since no order with opposed spins was tried. DFT often gives a metal weak moments that the real one lacks, so this one's may not be real."]}, "run_times": {"this_property": ["r²SCAN single point with band energies, 18 runs (18 atoms, 150 k-points, spin-polarised): from 2.3 min (bands at 40 k-points) to 11 min (bands at 614 k-points) on 16 vCPUs, summing to 1.7 h.", "BoltzTraP2, band interpolation and Boltzmann transport, 5 runs (18 atoms): from 3 s (23 bands, 40 irreducible k-points) to 23 s (24 bands, 1,842 irreducible k-points) on 4 vCPUs, summing to 40 s.", "BoltzTraP2, band interpolation and Boltzmann transport (18 atoms, 24 bands, 5,000 irreducible k-points): 74 s on 32 vCPUs (Intel Xeon).", "Together these used 28 vCPU-hours."]}}